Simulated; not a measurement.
{"formula": "SrIrAs", "space_group": "P2_13", "property": "Mössbauer parameters", "of": {"nucleus": "193Ir"}, "method": {"name": "r²SCAN", "program": "dft", "known_error": "These runs use's own PAW data, which differ from the ground state's."}, "notes": ["Spin–orbit coupling is left out, which can move the gradients at and beside Ir. In our tests it moved some heavy elements' by next to nothing, and Bi's in Bi₂Se₃ by over half."], "structure": {"cell": {"a": 6.541}, "sites": [["Sr", "4a", 0.1254, 0.1254, 0.1254], ["Ir", "4a", 0.8365, 0.8365, 0.8365], ["As", "4a", 0.4146, 0.4146, 0.4146]], "relaxed_in": "r²SCAN", "starting_structure": "a calculated one, made by putting other elements into a structure from the Materials Project or the Crystallography Open Database and relaxing it with the learned potential PET-OMat"}, "values": {"sites": {"Ir": {"isomer_shift_mm_per_s": 0.61, "quadrupole_splitting_mm_per_s": 3.76, "Vzz_1e21_V_per_m2": 24.4, "asymmetry": 0, "Vzz_axis": "along ⟨111⟩"}}}, "ground_state": {"method": "r²SCAN", "program": "dft", "energy_above_hull_meV_per_atom": 0, "magnetic_order": "none"}, "notes_on_the_results": {"notes": ["The parameters are for atoms at rest. Velocities are for the γ ray of 73 keV. The splitting has the sign of eQVzz, for the ground level's tabulated quadrupole moment Q of +751 mb (Stone, IAEA, INDC(NDS)-0833, 2021).", "By Löwdin's projections in the DFT code, Ir's d orbitals hold 8.21 electrons, and dxy + dx²−y² − (dxz + dyz)/2 − dz² is −0.40, with z along the axis of Vzz. These counts move charge from anions to cations, so they compare only between sites with like neighbours, and to about 0.03 electron. A positive imbalance makes Vzz more positive, but uneven p orbitals, which aren't counted, often outweigh it.", "The isomer shift is against Ir metal, from the density at the nucleus by a straight line that is fitted to the measured shifts of 7 sites. So few sites make the known error itself unsure, and five of them are complex ions, which we calculated in salts of our own choice."]}, "run_times": {"this_property": ["r²SCAN single point with electric field gradients (12 atoms, 686 k-points): 69 s on 4 vCPUs (Intel Xeon).", "r²SCAN single point with electric field gradients on a coarser k-mesh as a check (12 atoms, 432 k-points): 39 s on 4 vCPUs (Intel Xeon).", "r²SCAN single point (12 atoms, 432 k-points): 40 s on 4 vCPUs (AMD EPYC).", "Together these used 9.9 vCPU-minutes."]}}